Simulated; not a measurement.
{"formula": "BaSrSi4O4N4", "space_group": "P1", "property": "orbital make-up of the electronic states", "method": {"name": "r²SCAN, with Löwdin's projections of the states", "program": "our DFT code", "known_error": "In our tests on 61 crystals, our DFT code and VASP agreed within 0.05 eV on a centre and 1 point on a share nine times in ten, but another choice of orbitals often changes a share by 10 to 60% of itself, and typically moves a centre by 0.1 eV, or by 0.3 for an early metal's d and 0.7 for a metal's p."}, "notes": ["Our DFT code projects the states on free atoms' orbitals, made orthogonal by Löwdin's method, and our own script averages over energy, so counts and shares are approximate.", "A shell's centre is the mean energy of the middle 80% of its filled states, over all its element's atoms, and its marks are the means around their 10% and 90% points. Its count includes its share of the bonds, so a formally empty shell has one too.", "What a shell has below the lowest energy that is counted, as in the 2s bands of N, O and F, is left out, so its count can be short.", "Energies are from the valence-band top, and states are counted down to −12 eV, or −17 for Ba 5p. A shell may have gaps between its marks, so its centre is a mean and needn't be a level. Weight in a distant band can pull a mark far out, and the centre too.", "The shares of the highest filled and the lowest empty state are means over any states that are degenerate with them. Those within 0.3 eV can differ, since a flatter band nearby can outweigh that state.", "The rest of the states lies in shells that aren't named, such as most elements' outer s, or in no orbital, as between the atoms. At the lowest empty state it is so large that the named shells are a poor description. Most metals' empty p shells aren't projected on, so their neighbours' counts and shares take in part of that weight.", "The empty d shells of Ba and Sr are projected on for the shares, and not for the counts.", "The d shells of Ba and Sr are wide enough to take in part of the neighbours' states, so their weight in the filled states can be too high.", "These states are calculated without spin–orbit coupling, which would split Ba 5p.", "The remaining notes are on the crystal's structure and ground state.", "The gap in r²SCAN is typically 20 to 30% too narrow, by our tests."], "caution": "The crystal's structure or ground state is in some doubt; see the notes after the results.", "values": {"filled_shells": {"Ba 5p": {"electrons_per_atom": 5.9, "centre_eV": -11.05, "lower_mark_eV": -11.4, "upper_mark_eV": -9.9}, "Si 3p": {"electrons_per_atom": 1.1, "centre_eV": -4.5, "lower_mark_eV": -7.2, "upper_mark_eV": -2.3}, "O 2p": {"electrons_per_atom": 5.2, "centre_eV": -2.37, "lower_mark_eV": -4.5, "upper_mark_eV": -1.0}, "N 2p": {"electrons_per_atom": 4.6, "centre_eV": -3.5, "lower_mark_eV": -7.4, "upper_mark_eV": -0.6}}, "shares_within_0.3_eV_of_the_valence_band_top_percent": {"N 2p": 71, "O 2p": 23, "Si 3p": 1, "Ba 5d": 1, "Sr 4d": 1, "the rest": 3}, "shares_within_0.3_eV_of_the_conduction_band_bottom_percent": {"Ba 5d": 72, "Sr 4d": 9, "O 2p": 4, "Si 3p": 3, "N 2p": 1, "the rest": 11}, "shares_of_the_highest_filled_state_percent": {"N 2p": 75, "O 2p": 19, "Si 3p": 1, "Ba 5d": 1, "the rest": 4}, "shares_of_the_lowest_empty_state_percent": {"Ba 5d": 7, "Sr 4d": 3, "Si 3p": 1, "N 2p": 1, "O 2p": 1, "the rest": 88}}, "structure": {"cell": {"a": 7.283, "b": 7.281, "c": 7.294, "alpha": 80.98, "beta": 81.03, "gamma": 82.16}, "sites": [["Ba", "1a", 0, 0, 0], ["Ba", "1a", 0.0081, 0.526, 0.8889], ["Sr", "1a", 0.4782, 0.4914, 1.0126], ["Sr", "1a", 0.5345, 1.0339, 0.8734], ["Si", "1a", 0.0693, 0.6303, 0.3527], ["Si", "1a", 0.1617, 0.2331, 0.3441], ["Si", "1a", 0.2897, 0.8587, 0.5498], ["Si", "1a", 0.3885, 0.4518, 0.5448], ["Si", "1a", 0.5637, 1.132, 0.3441], ["Si", "1a", 0.66, 0.7304, 0.3351], ["Si", "1a", 0.7842, 0.3558, 0.5467], ["Si", "1a", 0.8862, 0.9523, 0.5334], ["O", "1a", 0.1688, 0.6596, 0.139], ["O", "1a", 0.1863, 0.2227, 0.1225], ["O", "1a", 0.3134, 0.8455, 0.7685], ["O", "1a", 0.3607, 0.3574, 0.7606], ["O", "1a", 0.6469, 0.1699, 0.1257], ["O", "1a", 0.6762, 0.7088, 0.1154], ["O", "1a", 0.7935, 0.3254, 0.7691], ["O", "1a", 0.8452, 0.8632, 0.7496], ["N", "1a", -0.0079, 0.4109, 0.4105], ["N", "1a", 0.1082, 1.0255, 0.4835], ["N", "1a", 0.2238, 0.6466, 0.5089], ["N", "1a", 0.371, 0.2941, 0.3934], ["N", "1a", 0.4919, 0.91, 0.4003], ["N", "1a", 0.6081, 0.5276, 0.4828], ["N", "1a", 0.7266, 0.1476, 0.4898], ["N", "1a", 0.8725, 0.7932, 0.3818]], "relaxed_in": "r²SCAN", "starting_structure": "a calculated one from the Materials Project"}, "ground_state": {"method": "r²SCAN", "program": "our DFT code", "energy_above_hull_meV_per_atom": 2, "magnetic_order": "none"}, "notes_on_the_results": {"notes": ["The highest energy at which Ba 5p holds most of the states is −10.62 eV, and the next band begins 2.15 eV above that.", "The remaining notes are on the crystal's structure and ground state.", "The crystal's relaxation moved far from the starting structure."]}, "run_times": {"this_property": ["Our DFT code, r²SCAN single point with density of states, 2 runs (28 atoms, 4×4×4 k-mesh, 8×8×8 k-mesh for the density of states): 2.9 to 3.6 min each on 16 vCPUs (AMD EPYC).", "Of these, the runs added for the analysis of the shells (methods run: r²SCAN) used 57 vCPU-minutes.", "Of these, the runs added for the analysis of the band edges (methods run: r²SCAN) used 47 vCPU-minutes.", "A calculation may also rest on runs that weren't added for it."]}}